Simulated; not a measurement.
{"formula": "NdCuMgSe3", "space_group": "P2_1/m", "property": "relaxed structure and formation energy", "method": {"name": "r²SCAN", "program": "our DFT code", "known_error": "On compounds of trivalent lanthanides with 4f in the core in our tests, it missed measured volumes by 1.5% and five formation enthalpies by 0.1 eV per atom on average. Its competing phases and elements may have used any of our builds. Put on one zero, their energies agreed within 0.13 meV per atom in nine of ten, but about one magnetic run in fifty ended in another state."}, "notes": ["A learned potential took the relaxation's first steps, and DFT finished it. No distortion of lower symmetry was looked for, except any that an order of spins or orbitals brings, so the crystal may be unstable against one.", "The hull is built from a list of measured and predicted phases of these elements, in the same method. Most of those were relaxed by a learned potential and then loosely by DFT, which in a few left the potential's cell as it was.", "A label such as Se1 counts that element's sites, in the structure's order.", "Our list of phases has no other structure of this formula, so none was compared.", "Nd is calculated as trivalent, with its 4f electrons held in the core, so their moment and levels are left out. Its PAW file is pslibrary's, regenerated with an added f projector that was set by agreement with VASP.", "Holding 4f in the core leaves false steps in formation energy from one lanthanide to the next. The energy above the hull mostly cancels these steps. A frozen 4f shell overstates the lanthanides' contraction. In our r²SCAN tests against measured cells, insulators' volumes were typically 2% too large with Pr or Nd and 1 to 2% too small with Dy to Tm, against 0.5% too large with Y, La or Lu.", "r²SCAN puts Cu's and Ag's filled d levels too high, so such a compound's gap is typically 0.6 to 1.1 eV too narrow, and can close."], "structure": {"cell": {"a": 7.997, "b": 3.954, "c": 8.716, "beta": 102.8}, "sites": [["Nd", "2e", 0.1859, 0.25, 0.2443], ["Cu", "2e", 0.075, 0.25, 0.5767], ["Mg", "2e", 0.6608, 0.25, 0.1561], ["Se", "2e", 0.0992, 0.25, 0.8632], ["Se", "2e", 0.5738, 0.25, 0.8431], ["Se", "2e", 0.757, 0.25, 0.4813]], "relaxed_in": "r²SCAN", "before_relaxation": {"source": "a calculated one from the Alexandria database", "space_group": "P2_1/m", "cell": {"a": 8.014, "b": 3.97, "c": 8.774, "beta": 102.53}, "sites": [["Nd", "2e", 0.1844, 0.25, 0.2461], ["Cu", "2e", 0.0751, 0.25, 0.579], ["Mg", "2e", 0.6607, 0.25, 0.156], ["Se", "2e", 0.0985, 0.25, 0.8649], ["Se", "2e", 0.5756, 0.25, 0.8437], ["Se", "2e", 0.7549, 0.25, 0.4814]]}}, "values": {"formation_energy_eV_per_atom": -1.448, "energy_above_hull_meV_per_atom": 12, "band_gap_eV": 0.87, "gap_is_direct": true, "least_direct_gap_eV": 0.87, "density_g_per_cm3": 5.8, "volume_Å3_per_atom": 22.39, "magnetic_order_without_4f_moments": "none", "dimensions_of_bonding": 3, "is_polar": false, "nearest_neighbours_Å": {"Cu–Se": 2.46, "Mg–Se": 2.66, "Nd–Se": 2.97}, "neighbours": {"Nd": "7 Se at 2.97 to 3.24 Å and 1 Cu at 3.21 Å", "Cu": "4 Se (1 at 2.46, 1 at 2.49 and 2 at 2.50 Å), 2 Cu at 2.53 Å and 1 Nd at 3.21 Å [CuSe₄ tetrahedron, angles 101 to 119°]", "Mg": "6 Se at 2.66 to 2.79 Å [MgSe₆ octahedron]", "Se1": "1 Cu at 2.46 Å, 2 Mg at 2.79 Å and 3 Nd (2 at 3.01 and 1 at 3.24 Å)", "Se2": "3 Mg (1 at 2.66 and 2 at 2.73 Å) and 2 Nd at 2.97 Å", "Se3": "3 Cu (1 at 2.49 and 2 at 2.50 Å), 1 Mg at 2.77 Å and 2 Nd at 3.06 Å"}, "shortest_distances_of_other_pairs_Å": {"Cu–Mg": 3.41, "Mg–Mg": 3.85, "Nd–Nd": 3.95}, "lowest_mixture_of_other_formulas": [{"formula": "NdCuSe2", "space_group": "P2_1/c", "share_of_atoms": 0.667, "formation_energy_eV_per_atom": -1.454, "structure_is_from": "the Materials Project"}, {"formula": "MgSe", "space_group": "P6_3mc", "share_of_atoms": 0.333, "formation_energy_eV_per_atom": -1.473, "structure_is_from": "the Materials Project"}], "energy_above_that_mixture_meV_per_atom": 12}, "notes_on_the_results": {"notes": ["Through its 7 Se, Nd shares faces with 2 Nd, edges with 2 Nd, 3 Cu and 4 Mg, and corners with 3 Cu and 6 Mg. Through its 4 Se, Cu shares edges with 3 Nd, 2 Cu and 2 Mg, and corners with 3 Nd, 2 Cu (Cu–Se–Cu 104°) and 1 Mg. Through its 6 Se, Mg shares edges with 4 Nd, 2 Cu and 4 Mg, and corners with 6 Nd and 1 Cu.", "The formation energy is relative to double hcp Nd, fcc Cu, hcp Mg and trigonal Se.", "The MgSe in the mixture lies 11 meV per atom below a measured form, which is in space group Fm-3m (COD 9008673).", "No moments survive from a start with parallel spins.", "The band gap is direct, at the zone-boundary point k = (0, 0, 0.5). The valence bands are as high at Γ, to within 0.01 eV. Here k is in the reciprocal axes of the conventional cell."]}, "run_times": {"relaxation_and_ground_state": ["The learned potential PET-OMat, first guess at the structure, which DFT may not use (12 atoms): 8 s on 4 vCPUs (Intel Xeon).", "Our DFT code, r²SCAN single point, 2 runs (12 atoms): 27 s (36 k-points, spin-polarised) and 48 s (150 k-points) on 4 vCPUs (Intel Xeon).", "Our DFT code, r²SCAN single point (12 atoms, 192 k-points): 22 s on 16 vCPUs (Intel Xeon).", "Our DFT code, r²SCAN relaxation (12 atoms, 72 k-points, 6 steps): 12 s on 16 vCPUs (Intel Xeon).", "Our DFT code, r²SCAN single point with band energies (12 atoms, 80 k-points, bands at 141 k-points): 23 s on 16 vCPUs (Intel Xeon).", "Our DFT code, r²SCAN single point with band energies (12 atoms, 80 k-points, bands at 21 k-points): 35 s on 4 vCPUs (Intel Xeon).", "Together these used 23 vCPU-minutes."]}}